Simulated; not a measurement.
{"series": "Wet etching by HCl, with 3 further water molecules: MO₂(OH)–NHMO₂OH", "what_changes": "the element M", "about": "These values are gathered from the members' own records, and the series may have further members that aren't given here. A pair of members is compared in the methods that have both. The methods disagree on it if two put it in opposite orders, each by more than any stated margin, and it's otherwise too close to tell if one is within that margin. Signs are counted likewise. A percentage is null where the mean size is within the margin. Agreement between methods doesn't show that they're right.", "quantities": [{"quantity": "the free-energy barrier at 25 °C, in kJ/mol, as the largest rise from the separate reactants, their complex or an intermediate", "methods_and_checks": ["Each cluster is a free molecule, whose name gives the bond that breaks after a dash, or as atoms 1 and 2 of its SMILES, and one step's rate isn't a film's etch rate. The functionals' values are def2-TZVPD single points by PySCF 2.15.1, in SMD water unless another continuum is named, on B3LYP-D4's structures, which a learned potential proposed, and with B3LYP-D4's vibrations. Any CCSD(T) is Psi4 1.11's DLPNO, with MP2's correction to the basis limit and ωB97M-V's solvation. The separate reactants are the cluster alone, and the etchant with its waters, each at 1 mol/L but for water, which is pure. Every method's barrier is along the path whose top is the lowest found by ωB97M-V, though it may start from a minimum beside that path, and every method's highest free energy is on that same path, which needn't be the lowest by the other methods. These calculations missed their check against measurements. ωB97M-V's barriers are 13 kJ/mol (17%) off on average for molecules in water, and order 49 of 53 clearly different pairs rightly, but its differences are about as far off as the measured ones are large. Against films' etch rates it's 27 kJ/mol (30%) off for Si, Ge and their compounds, and 44 (54%) too low for metals' oxides. It orders only 24 of 35 clear pairs of films rightly, and wrongly makes nitride faster than silica in dilute HF, and Ge slower than Si in H₂O₂.", "A metal starts with at most four neighbours here, fewer than it has in many solids, and so may react far more easily than its film. Its levels include its uptake of water, which is taken to be fast, so they aren't like for like with a nonmetal's. It can take up only the case's own few waters, which it shares with any second metal, so it may still have too few.", "The etchant's parts start together, and the cost of bringing them together from a dilute bath is left out."], "members": [{"member": "MoO₂(OH)–NHMoO₂OH", "note": "Binding first. Its zero leaves out the coming together of Cl⁻ and H₃O⁺ from a dilute bath, whose free energy is +22 kJ/mol by ωB97M-V at 1 mol/L, from three waters round each.", "ωB97M-V": 27.0, "PBE0-D3(BJ)": 17.2, "r²SCAN-D4": 21.6, "LC-ωPBE-D3(BJ)": 26.1, "ωB97M-V in C-PCM": 34.7}, {"member": "WO₂(OH)–NHWO₂OH", "note": "Binding first. Its zero leaves out the coming together of Cl⁻ and H₃O⁺ from a dilute bath, whose free energy is +22 kJ/mol by ωB97M-V at 1 mol/L, from three waters round each.", "ωB97M-V": 29.4, "PBE0-D3(BJ)": 22.3, "r²SCAN-D4": 19.9, "LC-ωPBE-D3(BJ)": 31.8, "ωB97M-V in C-PCM": 40.9}], "agreement": {"margin": 4.0, "all methods": {"on_each_member's_sign": {"agree": 2, "disagree": 0}, "on_each_pair's_order": {"agree": 0, "disagree": 0, "too_close_to_tell": 1}}, "PBE0-D3(BJ) against ωB97M-V": {"on_each_member's_sign": {"agree": 2, "disagree": 0}, "on_each_pair's_order": {"agree": 0, "disagree": 0, "too_close_to_tell": 1}, "mean_difference": -8.45, "mean_absolute_difference_as_percent_of_the_mean_size": 30.0, "mean_absolute_difference_in_changes_between_members_as_percent_of_their_mean_size": null}, "r²SCAN-D4 against ωB97M-V": {"on_each_member's_sign": {"agree": 2, "disagree": 0}, "on_each_pair's_order": {"agree": 0, "disagree": 0, "too_close_to_tell": 1}, "mean_difference": -7.45, "mean_absolute_difference_as_percent_of_the_mean_size": 26.4, "mean_absolute_difference_in_changes_between_members_as_percent_of_their_mean_size": null}, "LC-ωPBE-D3(BJ) against ωB97M-V": {"on_each_member's_sign": {"agree": 2, "disagree": 0}, "on_each_pair's_order": {"agree": 0, "disagree": 0, "too_close_to_tell": 1}, "mean_difference": 0.75, "mean_absolute_difference_as_percent_of_the_mean_size": 5.9, "mean_absolute_difference_in_changes_between_members_as_percent_of_their_mean_size": null}, "ωB97M-V in C-PCM against ωB97M-V": {"on_each_member's_sign": {"agree": 2, "disagree": 0}, "on_each_pair's_order": {"agree": 0, "disagree": 0, "too_close_to_tell": 1}, "mean_difference": 9.6, "mean_absolute_difference_as_percent_of_the_mean_size": 34.0, "mean_absolute_difference_in_changes_between_members_as_percent_of_their_mean_size": null}}}, {"quantity": "the path's highest free energy above the separate reactants at 25 °C, in kJ/mol", "methods_and_checks": ["Each cluster is a free molecule, whose name gives the bond that breaks after a dash, or as atoms 1 and 2 of its SMILES, and one step's rate isn't a film's etch rate. The functionals' values are def2-TZVPD single points by PySCF 2.15.1, in SMD water unless another continuum is named, on B3LYP-D4's structures, which a learned potential proposed, and with B3LYP-D4's vibrations. Any CCSD(T) is Psi4 1.11's DLPNO, with MP2's correction to the basis limit and ωB97M-V's solvation. The separate reactants are the cluster alone, and the etchant with its waters, each at 1 mol/L but for water, which is pure. Every method's barrier is along the path whose top is the lowest found by ωB97M-V, though it may start from a minimum beside that path, and every method's highest free energy is on that same path, which needn't be the lowest by the other methods. These calculations missed their check against measurements. ωB97M-V's barriers are 13 kJ/mol (17%) off on average for molecules in water, and order 49 of 53 clearly different pairs rightly, but its differences are about as far off as the measured ones are large. Against films' etch rates it's 27 kJ/mol (30%) off for Si, Ge and their compounds, and 44 (54%) too low for metals' oxides. It orders only 24 of 35 clear pairs of films rightly, and wrongly makes nitride faster than silica in dilute HF, and Ge slower than Si in H₂O₂.", "A metal starts with at most four neighbours here, fewer than it has in many solids, and so may react far more easily than its film. Its levels include its uptake of water, which is taken to be fast, so they aren't like for like with a nonmetal's. It can take up only the case's own few waters, which it shares with any second metal, so it may still have too few.", "The etchant's parts start together, and the cost of bringing them together from a dilute bath is left out."], "members": [{"member": "MoO₂(OH)–NHMoO₂OH", "ωB97M-V": -7.9, "PBE0-D3(BJ)": 7.5, "r²SCAN-D4": -2.0, "LC-ωPBE-D3(BJ)": -12.4, "ωB97M-V in C-PCM": -19.6}, {"member": "WO₂(OH)–NHWO₂OH", "ωB97M-V": -30.1, "PBE0-D3(BJ)": -7.1, "r²SCAN-D4": -20.3, "LC-ωPBE-D3(BJ)": -33.8, "ωB97M-V in C-PCM": -54.8}], "agreement": {"margin": 4.0, "all methods": {"on_each_member's_sign": {"agree": 1, "disagree": 1}, "on_each_pair's_order": {"agree": 1, "disagree": 0}}, "PBE0-D3(BJ) against ωB97M-V": {"on_each_member's_sign": {"agree": 1, "disagree": 1}, "on_each_pair's_order": {"agree": 1, "disagree": 0}, "mean_difference": 19.2, "mean_absolute_difference_as_percent_of_the_mean_size": 101.1, "mean_absolute_difference_in_changes_between_members_as_percent_of_their_mean_size": 34.2}, "r²SCAN-D4 against ωB97M-V": {"on_each_member's_sign": {"agree": 1, "disagree": 0, "too_close_to_tell": 1}, "on_each_pair's_order": {"agree": 1, "disagree": 0}, "mean_difference": 7.85, "mean_absolute_difference_as_percent_of_the_mean_size": 41.3, "mean_absolute_difference_in_changes_between_members_as_percent_of_their_mean_size": 17.6}, "LC-ωPBE-D3(BJ) against ωB97M-V": {"on_each_member's_sign": {"agree": 2, "disagree": 0}, "on_each_pair's_order": {"agree": 1, "disagree": 0}, "mean_difference": -4.1, "mean_absolute_difference_as_percent_of_the_mean_size": 21.6, "mean_absolute_difference_in_changes_between_members_as_percent_of_their_mean_size": 3.6}, "ωB97M-V in C-PCM against ωB97M-V": {"on_each_member's_sign": {"agree": 2, "disagree": 0}, "on_each_pair's_order": {"agree": 1, "disagree": 0}, "mean_difference": -18.2, "mean_absolute_difference_as_percent_of_the_mean_size": 95.8, "mean_absolute_difference_in_changes_between_members_as_percent_of_their_mean_size": 58.6}}}, {"quantity": "the free energy of the whole reaction with the neutral reagent, between separate molecules with no explicit water at 25 °C, in kJ/mol", "methods_and_checks": ["Each cluster is a free molecule, whose name gives the bond that breaks after a dash, or as atoms 1 and 2 of its SMILES, and one step's rate isn't a film's etch rate. The functionals' values are def2-TZVPD single points by PySCF 2.15.1, in SMD water unless another continuum is named, on B3LYP-D4's structures, which a learned potential proposed, and with B3LYP-D4's vibrations. Any CCSD(T) is Psi4 1.11's DLPNO, with MP2's correction to the basis limit and ωB97M-V's solvation. The separate reactants are the cluster alone, and the etchant with its waters, each at 1 mol/L but for water, which is pure.", "Against eight measured equilibria, ωB97M-V's net reactions are 28 kJ/mol (109%) too favourable for the four in which HF replaces a borate's OH, and 6 (47%) off on average for the rest."], "members": [{"member": "MoO₂(OH)–NHMoO₂OH", "note": "The form of [NH2][Mo](=[O])(=[O])[OH] that is used has NH₃(Mo) and O(Mo) in place of the named form's NH₂(Mo) and OH(Mo), since none was found that is clearly lower by ωB97M-V.", "ωB97M-V": -78.5, "PBE0-D3(BJ)": -78.9, "r²SCAN-D4": -83.1, "LC-ωPBE-D3(BJ)": -76.0, "CCSD(T)": -91.7, "ωB97M-V in C-PCM": -77.8}, {"member": "WO₂(OH)–NHWO₂OH", "note": "The form of [NH2][W](=[O])(=[O])[OH] that is used has NH₃(W) and O(W) in place of the named form's NH₂(W) and OH(W), since none was found that is clearly lower by ωB97M-V.", "ωB97M-V": -54.2, "PBE0-D3(BJ)": -57.9, "r²SCAN-D4": -62.7, "LC-ωPBE-D3(BJ)": -51.9, "CCSD(T)": -65.1, "ωB97M-V in C-PCM": -55.2}], "agreement": {"margin": 4.0, "all methods": {"on_each_member's_sign": {"agree": 2, "disagree": 0}, "on_each_pair's_order": {"agree": 1, "disagree": 0}}, "PBE0-D3(BJ) against ωB97M-V": {"on_each_member's_sign": {"agree": 2, "disagree": 0}, "on_each_pair's_order": {"agree": 1, "disagree": 0}, "mean_difference": -2.05, "mean_absolute_difference_as_percent_of_the_mean_size": 3.1, "mean_absolute_difference_in_changes_between_members_as_percent_of_their_mean_size": 13.6}, "r²SCAN-D4 against ωB97M-V": {"on_each_member's_sign": {"agree": 2, "disagree": 0}, "on_each_pair's_order": {"agree": 1, "disagree": 0}, "mean_difference": -6.55, "mean_absolute_difference_as_percent_of_the_mean_size": 9.9, "mean_absolute_difference_in_changes_between_members_as_percent_of_their_mean_size": 16.0}, "LC-ωPBE-D3(BJ) against ωB97M-V": {"on_each_member's_sign": {"agree": 2, "disagree": 0}, "on_each_pair's_order": {"agree": 1, "disagree": 0}, "mean_difference": 2.4, "mean_absolute_difference_as_percent_of_the_mean_size": 3.6, "mean_absolute_difference_in_changes_between_members_as_percent_of_their_mean_size": 0.8}, "CCSD(T) against ωB97M-V": {"on_each_member's_sign": {"agree": 2, "disagree": 0}, "on_each_pair's_order": {"agree": 1, "disagree": 0}, "mean_difference": -12.0, "mean_absolute_difference_as_percent_of_the_mean_size": 18.2, "mean_absolute_difference_in_changes_between_members_as_percent_of_their_mean_size": 9.5}, "ωB97M-V in C-PCM against ωB97M-V": {"on_each_member's_sign": {"agree": 2, "disagree": 0}, "on_each_pair's_order": {"agree": 1, "disagree": 0}, "mean_difference": -0.15, "mean_absolute_difference_as_percent_of_the_mean_size": 1.3, "mean_absolute_difference_in_changes_between_members_as_percent_of_their_mean_size": 7.0}}}]}